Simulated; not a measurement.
{"formula": "CaSi(BO3)2", "space_group": "R-3", "property": "point defect", "of": {"defect": "interstitial O"}, "method": {"name": "r²SCAN supercell at one k-point, searched from several starting structures in PBEsol, corrected for its size, and set against HSE06's band edges", "program": "VASP 6.6.1, with our DFT code for the band edges and the permittivity, and pydefect 0.10.1 for the correction"}, "notes": ["Charges from +2 to −2 were calculated, in a supercell of 110 atoms whose images lie 10.6 Å apart. There, at one mean-value k-point, away from Γ, VASP relaxed 16 defect structures with PBEsol, and then, with r²SCAN, the best at each charge that the defect held. A relaxation stops, often at its first step in the second functional, once it is predicted to gain under 4 meV more in the first or 8 meV in the second, and that gain is counted. One that runs out of steps may have up to 50 meV left. The size correction (after Kumagai and Oba) uses a static permittivity of 7.3 to 9.0 by axis.", "The remaining notes are on the crystal's structure and ground state.", "The gap in r²SCAN is typically 20 to 30% too narrow, by our tests."], "caution": "Some of these results are doubtful; see the notes after them.", "structure": {"cell": {"a": 4.616, "c": 15.314}, "sites": [["Ca", "3a", 0, 0, 0], ["Si", "3b", 0, 0, 0.5], ["B", "6c", 0, 0, 0.2307], ["O", "18f", 0.0102, 0.4048, 0.9016]], "relaxed_in": "r²SCAN", "starting_structure": "a calculated one from the Open Quantum Materials Database"}, "values": {"host_band_gap_eV": 7.85, "stable_charges": [2, 1, 0, -1, -2], "transition_levels": [{"charges": "+2/+1", "above_valence_band_eV": 0.6, "below_conduction_band_eV": 7.25}, {"charges": "+1/0", "above_valence_band_eV": 0.83, "below_conduction_band_eV": 7.03}, {"charges": "0/-1", "above_valence_band_eV": 3.45, "below_conduction_band_eV": 4.4}, {"charges": "-1/-2", "above_valence_band_eV": 3.97, "below_conduction_band_eV": 3.89}], "formation_energy_with_fermi_level_at_valence_band_top_eV": {"+2": 1.82, "+1": 2.42, "0": 3.25, "-1": 6.7, "-2": 10.67}, "formation_energy_with_fermi_level_in_mid_gap_eV": 2.77, "growth_for_these_energies": {"favours_the_defect": "most", "chemical_potentials_from_elements_at_0_K_eV": {"O": -1.1}, "in_equilibrium_with": ["the phases into which the crystal would decompose, in its place", "O₂ gas at 1000 K and 1 bar"]}, "opposite_growth": {"chemical_potentials_from_elements_at_0_K_eV": {"O": -4.33}, "in_equilibrium_with": ["the phases into which the crystal would decompose, in its place", "solid CaB₂O₄ from the Materials Project", "solid CaSi₂B₂O₈ from the Materials Project", "solid B₆O from the Materials Project", "solid Ca₂SiB₂O₇ from the Materials Project"], "adds_to_formation_energy_eV": 3.23}, "unpaired_electrons": {"+2": 0, "+1": 1, "0": 0, "-1": 1, "-2": 0}, "capture_of_a_carrier": {"charge_before": -2, "captures": "hole", "zero_phonon_line_eV": 3.97, "relaxation_energy_eV": 1.79, "mean_phonon_energy_meV": null, "huang_rhys_factor": null, "classical_barrier_to_nonradiative_capture_eV": null, "emission_peak_if_radiative_eV": 2.18, "emission_width_at_300_K_eV": 0.84}}, "ground_state": {"method": "r²SCAN", "program": "our DFT code", "energy_above_hull_meV_per_atom": 68, "magnetic_order": "none"}, "notes_on_the_results": {"notes": ["Aligned by the mean electrostatic potential, HSE06's valence-band top lies 0.89 eV below r²SCAN's, and its conduction-band bottom 0.22 eV above r²SCAN's, whose gap is 6.74 eV with the supercell's settings. Unless it is said below, a deep level stays put while those edges move, so its depth changes by that edge's shift.", "At a charge of −2, it has 1 B at 1.39 Å. At a charge of −1, with one unpaired electron and 89% of the atoms' spin on two O, it has 1 B at 1.46 Å and 1 Ca at 2.25 Å. At a charge of 0, it has 1 O at 1.51 Å and 1 B at 1.57 Å. At a charge of +1, with one unpaired electron and 50% of the atoms' spin on three O, it has 1 O at 1.46 Å and 1 B at 1.59 Å. At a charge of +2, it has 1 O at 1.34 Å.", "These energies put the crystal 68 meV per atom above its competing phases of other formulas, so it is taken as level with them, which narrows the chemical potentials' range or fixes them. From its element at 0 K, whatever else that would form, it costs 1.10 eV less.", "At a charge of −2 the defect can capture a hole from the valence-band top, which frees 3.97 eV. The atoms then rearrange, by 12.7 amu^½ Å in mass-weighted distance, and give 1.79 eV to phonons, so the emission peaks at 2.18 eV. Of that relaxation, 0.41 eV is the correction for the cell's size, mostly for the ions' polarisation beyond it. The motion and its forces are only those within the cell. An atom moves by 1.5 Å or more, so that distance is too long if a like site lies nearer. By the forces that set off that motion, the phonons' mean energy is 57 meV, and so the Huang–Rhys factor is 32. That makes the band 0.75 eV wide at half its height in the cold, and 0.84 eV at 300 K. The two states' parabolas cross 0.66 eV up, which is the classical barrier to capture without light. Any error in HSE06's gap passes into these energies. One pair of parabolas doesn't describe so long a move, so the phonons' energy, the Huang–Rhys factor and the barrier can't be trusted. The hole is taken from its band's edge, though by this method it first traps itself in this crystal, by 0.94 eV, which would lower the zero-phonon line by as much. In our tests in GaN, this method's emission peaks were 0.15 to 0.9 eV too low.", "O₂ is taken as no richer than at 1000 K and 1 bar, and all else is at 0 K. With the Fermi level less than 2.52 eV below the conduction-band bottom its energy is below zero, so it would form until it had pushed the Fermi level back. No growth is in equilibrium with so unstable a crystal. Its own atoms' chemical potentials are on average 0.07 eV higher than those that are used, and one element's may be many times that, which would shift the formation energies, but not the levels.", "The level (+2/+1) lies inside r²SCAN's own valence band, and would leave the gap if it moved with that edge to HSE06's. The level (+1/0) lies inside r²SCAN's own valence band, and would leave the gap if it moved with that edge to HSE06's. By this method, the last hole at a charge of +2 and +1 is bound hardly more deeply, if at all, than one that traps itself in the perfect crystal, which gains 0.94 eV with its self-interaction avoided. So it may belong or pass to the host, and those charges may not be stable. The charge +1 is stable by only 0.11 eV, which is within this method's error, so it may not be stable at all. Each charge's spin was chosen at a k-point that splits degenerate levels, and in PBEsol unless another came close there, so a higher one may be the true one. Only its likeliest places were calculated, so a lower one may have been missed. Only the nearest neighbours are listed, so longer bonds may be left out. HSE06 often makes so wide a gap too narrow, by a few tenths of an eV or, in the widest, by over 2 eV, so levels may lie further from one edge or both than is given, and one just inside the true gap may be missed. The edges' error also passes into the formation energies of charged states, and of those with a shallow or localised carrier."], "on_the_method": {"known_error": "This sort of defect wasn't checked systematically, but donors' levels deeper than 0.1 eV were 0.4 eV from measured ones on average, and anion vacancies' 0.6 eV; formation energies were 0.5 eV off for Schottky and Frenkel pairs, nearly all in halides, and a like calculation of neutral oxygen vacancies was 0.8 eV off."}}, "run_times": {"this_property": ["Our DFT code, r²SCAN single point (10 atoms, 100 k-points): 5 s on 4 vCPUs (AMD EPYC).", "Our DFT code, HSE06 single point with band energies (10 atoms, 4×4×4 k-mesh, bands at 2 k-points): 29 s on 16 vCPUs (AMD EPYC).", "Our DFT code, r²SCAN single point with band energies (10 atoms, 200 k-points, bands at 4 k-points): 9 s on 4 vCPUs (AMD EPYC).", "Our DFT code, r²SCAN DFPT Γ-point phonons, permittivity and Born charges with their ground state (10 atoms, 100 k-points, further k-points of its own for the field's response): 13 s on 16 vCPUs (AMD EPYC).", "pydefect, finite-size charge corrections, 17 runs: 2 to 4 s each on 4 vCPUs (AMD EPYC), summing to 49 s.", "Its runs, timed or not, include those on the perfect crystal, and any on an element, but not those behind its hull of competing phases."]}}